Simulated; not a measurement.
{"formula": "TiCu5Sn2", "space_group": "P4/mmm", "property": "plasma frequency and Fermi velocity", "method": {"name": "r²SCAN", "program": "The DFT code and BoltzTraP2 26.3.1", "known_error": "In our tests on 28 metals, its plasma frequencies missed the measured ones by 13% in the median and were mostly too high, most of all in the magnets Fe and FeSn, at 1.7 and 2.6 times the measured."}, "notes": ["BoltzTraP2 interpolated the bands from 168 irreducible k-points. The sums over the Fermi surface are at 300 K, without spin–orbit coupling. The plasma frequency is Drude's, unscreened. All electrons are taken to have one mean free path λ, which isn't calculated. Correlations that make electrons heavier are left out.", "The remaining notes are on the crystal's structure and ground state.", "r²SCAN puts grey tin, the reference for Sn, about 0.1 eV per atom too far below white tin, the metal (against the real difference in Mehl et al., arXiv:2010.07168). So a metal's formation energy can be about 0.1 eV too high for each Sn atom, as our fit to measured intermetallics also finds, with a wide scatter. That changes its energy above the hull only where elemental Sn is a competing phase."], "values": {"plasma_frequency_eV": 4.58, "rms_fermi_velocity_1e5_m_per_s": 5.99, "resistivity_times_mean_free_path_1e-16_ohm_m2": 15.4, "lowest_plasma_frequency_eV": 3.67, "highest_plasma_frequency_eV": 4.98, "resistivity_times_mean_free_path_along_best_axis_1e-16_ohm_m2": 13.5, "resistivity_times_mean_free_path_along_worst_axis_1e-16_ohm_m2": 21.4}, "structure": {"cell": {"a": 4.138, "c": 6.833}, "sites": [["Ti", "1a", 0, 0, 0], ["Cu", "1d", 0.5, 0.5, 0.5], ["Cu", "4i", 0, 0.5, 0.2625], ["Sn", "1b", 0, 0, 0.5], ["Sn", "1c", 0.5, 0.5, 0]], "relaxed_in": "r²SCAN", "starting_structure": "a calculated one from the Open Quantum Materials Database"}, "ground_state": {"method": "r²SCAN", "program": "dft", "energy_above_hull_meV_per_atom": 72, "magnetic_order": "none"}, "notes_on_the_results": {"notes": ["The plasma frequency is 4.98 eV in the ab plane and 3.67 along c, with a root mean square of 4.58. On their own k-mesh, these sums have 0.33 states per eV and atom at the Fermi level.", "The resistivity times λ is 13.5 × 10⁻¹⁶ Ω m² in the ab plane and 21.4 along c, with a harmonic mean of 15.4."]}, "run_times": {"this_property": ["r²SCAN single point with band energies, 2 runs (8 atoms, 384 k-points): 17 s (bands at 75 k-points) and 27 s (bands at 168 k-points) on 4 vCPUs (AMD EPYC).", "r²SCAN single point with band energies (8 atoms, 384 k-points, bands at 320 k-points): 8 s on 16 vCPUs (AMD EPYC).", "BoltzTraP2, band interpolation and Boltzmann transport, 2 runs (8 atoms, 5 bands): 6 s (75 irreducible k-points) and 8 s (168 irreducible k-points) on 4 vCPUs (AMD EPYC).", "Together these used 6.0 vCPU-minutes."]}}